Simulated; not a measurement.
{"material": "amorphous SiO₂/largely crystalline HfO₂ with an oxide layer of Li, at 3.6×10¹⁴ cations/cm²", "family": "thinner and thicker dipole layers between amorphous silica and largely crystalline hafnia", "design": {"dopant": "Li", "codopant": null, "share": 50, "cations": 4}, "added_cations_1e14_per_cm2": {"Li": 3.63}, "method": "Learned potentials made this structure. NEP89 quenched the two films, and PET-MAD relaxed them, and then, with every mass set to 25 u, melted the middle of the stack at 5000 K, held it at 3200 K for 4.5 ps, cooled it to 1400 K in 9 ps and then to 100 K, and relaxed it. r²SCAN at 500 eV (PAW, Γ point, dipole correction) then relaxed it for up to 12 steps, towards 0.12 eV/Å. Atoms tagged 0 stayed where the potentials put them, and those tagged 2 moved as one body. The undoped stacks' and crystalline oxides' values were calculated beforehand in the DFT code, with the same PAW files. A threshold shift is the vacuum step of a blank, which is the same stack with a layer of HfO₂, less this stack's. The blank's layer has as many cations as this one. What HSE06 adds to the blank is taken from a blank with eight. No cell was tested for whether bonds still join the silica to the hafnia.", "check_against_measurements": "At this dose the method failed its check. With La, Al and Y, mean shifts from the blank were 0.165 V off, where predicting no shift gives 0.166, though the three came out in the measured order. From the stack with no layer, which wasn't the check's zero, they were 0.05 V off. The measured values were interpolated or scaled from other doses, and the other elements and quantities are unchecked at this one. No measured shift was compared for Li.", "limits": "There is no silicon channel, gate metal or fixed charge, and the layer was put at the interface by hand. The potentials have no explicit long-range electrostatics. PET-MAD's energies favour large dipoles more than r²SCAN's do, so it probably exaggerates differences between layers. The slab's free faces can set its gap. The melt's height is fixed by an assumed volume for each oxide, which the added thickness mostly repeats.", "note": "This is one small glass. Its step scatters from glass to glass by 0.6 to 1.2 V, depending on the layer, so only the mean of many is a prediction. A state's shares are as the DFT code divides it among the atoms, and another division would give other shares.", "zero_of_the_shifts": "The blank only adds HfO₂ to HfO₂, which should shift nothing, yet its vacuum step lies 0.21 ± 0.05 V from that of the stack with no layer, for an unknown cause. So the zero of these shifts is unsure by about that much, and those from the blank were mostly more negative than the measured ones.", "threshold_shift_of_all_cells_V": {"mean": -0.721, "standard_error": 0.085, "cells": 127, "mean_from_the_stack_with_no_layer": -0.509}, "r2SCAN": {"vacuum_step_hafnia_less_silica_eV": 0.632, "slab_gap_eV": 3.767, "highest_filled_state_shares": {"Si": 0.0, "O": 0.95, "Hf": 0.05, "Li": 0.0}, "lowest_empty_state_shares": {"Si": 0.29, "O": 0.68, "Hf": 0.0, "Li": 0.03}, "threshold_shift_V": -2.796, "largest_force_left_eV_per_angstrom": 0.188, "dopants": {"Li": {"effective_coordination_number": 3.27, "oxygen_bond_angstrom": 1.913, "share_of_its_oxygens_on_Si": 0.62, "share_of_its_oxygens_on_Hf": 0.54}}, "Si_O_Si_bridges": 44, "oxygens_on_one_Si": 8, "O_O_bonds": 0}, "structure_from_the_learned_potentials": {"cell_angstrom": [10.5, 10.5, 27.0], "elements": "Si Si O O Si O Si O O O O O Si O O O Si O O O O Si O O Si O O O O O Si O O O O O O Si O O Si O O O Si O O O O O O Si O Si O O O Si O Si Si O Si Si Si Si Si O Si O Si O O O O Hf O Hf O O Hf O O Hf Hf Hf O Hf Hf O Hf O O O O O O O O Hf Hf O O O Hf Hf O Hf O O O O O Hf O O Hf Hf O O O Hf O O O O O Hf O O O Hf Hf O O O O Hf Hf Hf O O O O Li Li O Li O Li", "tags": "111011001010100101001111001110011000111011100111001000000111101000000110222122221111121121111222212122212212221121122211112111211122212211212121111111", "positions_angstrom": [[9.982, 7.329, 11.773], [0.612, 4.364, 11.929], [9.354, 7.479, 10.244], [8.092, 8.083, 7.906], [0.222, 2.814, 9.27], [7.916, 5.044, 11.717], [3.524, 4.917, 7.932], [3.116, 3.634, 6.987], [2.204, 10.052, 10.665], [4.098, 6.416, 5.44], [6.581, 4.254, 14.381], [0.769, 2.7, 6.01], [1.326, 9.962, 12.027], [2.774, 8.664, 6.41], [2.64, 6.227, 7.573], [6.95, 1.552, 10.229], [5.498, 5.743, 6.072], [0.759, 3.951, 10.314], [1.29, 6.825, 5.484], [4.812, 10.078, 6.004], [4.045, 8.172, 10.28], [4.781, 3.553, 9.959], [0.382, 5.96, 11.824], [4.767, 0.135, 10.685], [6.309, 0.128, 6.198], [5.06, 5.32, 7.578], [5.03, 8.313, 12.718], [4.158, 5.963, 11.892], [3.538, 4.463, 9.472], [6.863, 2.955, 7.641], [2.055, 2.389, 6.967], [5.004, 2.313, 8.91], [2.168, 9.828, 13.375], [10.346, 6.828, 7.825], [1.585, 2.335, 8.525], [8.13, 5.674, 8.919], [0.596, 0.895, 12.28], [7.414, 0.524, 13.322], [4.696, 2.776, 11.369], [6.619, 6.899, 6.016], [9.84, 1.787, 11.816], [9.886, 1.773, 10.179], [7.382, 9.407, 13.173], [3.594, 10.123, 8.439], [2.75, 7.057, 6.179], [6.143, 4.446, 9.897], [6.34, 6.965, 10.68], [6.016, 1.094, 12.732], [6.418, 1.572, 5.439], [9.166, 7.465, 5.584], [8.558, 1.065, 12.37], [3.431, 10.082, 6.832], [10.021, 4.987, 6.073], [7.791, 7.989, 6.299], [2.642, 0.963, 6.469], [6.151, 4.342, 5.465], [6.517, 0.387, 7.783], [4.856, 7.263, 11.393], [0.356, 8.682, 11.905], [3.637, 9.714, 10.008], [5.584, 1.382, 11.239], [9.66, 3.036, 7.994], [7.182, 5.596, 10.441], [9.029, 7.041, 8.745], [10.364, 6.546, 6.214], [6.956, 3.012, 6.008], [6.589, 1.735, 8.668], [8.534, 3.008, 5.612], [9.867, 3.431, 6.419], [9.892, 3.319, 12.378], [6.235, 8.501, 13.815], [7.341, 9.453, 5.745], [6.302, 7.36, 21.555], [8.694, 9.109, 19.548], [3.495, 0.359, 21.503], [5.758, 3.851, 16.124], [5.973, 2.11, 19.744], [10.111, 0.356, 20.033], [6.302, 0.36, 21.555], [3.445, 9.11, 19.546], [8.872, 5.713, 17.272], [2.128, 1.865, 15.294], [1.949, 3.524, 17.23], [3.239, 1.979, 17.293], [1.031, 3.572, 15.274], [7.446, 9.109, 21.133], [2.914, 8.931, 15.552], [8.947, 2.032, 17.334], [4.86, 7.36, 20.029], [4.482, 5.621, 15.983], [3.271, 8.956, 17.508], [1.568, 5.468, 15.799], [7.461, 0.941, 14.83], [5.973, 5.609, 19.743], [3.444, 2.11, 19.546], [1.053, 0.356, 21.559], [3.444, 5.613, 19.546], [4.702, 2.077, 15.847], [8.743, 3.86, 21.507], [7.986, 5.524, 13.734], [2.198, 5.606, 21.133], [6.302, 3.86, 21.557], [0.723, 9.108, 19.746], [4.895, 7.689, 17.851], [7.447, 5.609, 21.134], [2.198, 2.107, 21.133], [8.929, 7.174, 12.941], [7.447, 2.108, 21.134], [1.052, 3.857, 21.561], [3.493, 3.859, 21.502], [5.733, 9.101, 15.275], [2.266, 7.276, 17.653], [8.694, 2.11, 19.549], [6.001, 7.062, 16.365], [10.469, 9.288, 15.806], [3.494, 7.36, 21.505], [10.11, 7.357, 20.034], [4.861, 3.86, 20.029], [4.708, 0.262, 17.81], [9.218, 5.341, 15.312], [7.017, 2.483, 16.948], [2.927, 5.394, 17.312], [0.722, 5.607, 19.747], [9.972, 2.436, 15.682], [6.626, 6.985, 14.292], [9.617, 3.912, 17.897], [0.722, 2.108, 19.748], [6.145, 0.608, 16.316], [4.449, 3.796, 17.862], [2.174, 0.202, 17.282], [1.054, 7.357, 21.558], [2.199, 9.106, 21.132], [10.11, 3.857, 20.034], [10.043, 7.287, 17.886], [8.743, 7.36, 21.508], [8.743, 0.358, 21.506], [7.832, 7.691, 16.797], [9.184, 9.146, 17.358], [4.862, 0.361, 20.03], [1.554, 10.378, 15.299], [5.972, 9.11, 19.743], [10.057, 0.438, 17.968], [8.694, 5.611, 19.548], [6.894, 5.344, 17.042], [3.361, 8.5, 13.809], [6.765, 4.697, 8.2], [7.697, 0.025, 17.328], [3.451, 4.674, 12.877], [1.645, 4.068, 13.153], [0.937, 7.267, 16.253]]}, "structure_after_r2SCAN": {"cell_angstrom": [10.5, 10.5, 27.0], "elements": "Si Si O O Si O Si O O O O O Si O O O Si O O O O Si O O Si O O O O O Si O O O O O O Si O O Si O O O Si O O O O O O Si O Si O O O Si O Si Si O Si Si Si Si Si O Si O Si O O O O Hf O Hf O O Hf O O Hf Hf Hf O Hf Hf O Hf O O O O O O O O Hf Hf O O O Hf Hf O Hf O O O O O Hf O O Hf Hf O O O Hf O O O O O Hf O O O Hf Hf O O O O Hf Hf Hf O O O O Li Li O Li O Li", "tags": "111011001010100101001111001110011000111011100111001000000111101000000110222122221111121121111222212122212212221121122211112111211122212211212121111111", "positions_angstrom": [[10.195, 7.294, 11.738], [0.79, 4.294, 11.888], [9.468, 7.451, 10.234], [8.092, 8.083, 7.906], [0.235, 2.824, 9.247], [8.172, 4.984, 11.519], [3.524, 4.917, 7.932], [3.116, 3.634, 6.987], [2.339, 10.034, 10.679], [4.098, 6.416, 5.44], [7.233, 3.902, 14.084], [0.769, 2.7, 6.01], [1.466, 9.988, 12.042], [2.774, 8.664, 6.41], [2.64, 6.227, 7.573], [7.009, 1.553, 10.203], [5.498, 5.743, 6.072], [0.806, 3.946, 10.266], [1.29, 6.825, 5.484], [4.812, 10.078, 6.004], [4.122, 8.112, 10.229], [4.791, 3.513, 10.004], [0.596, 5.907, 11.782], [4.908, 0.056, 10.654], [6.309, 0.128, 6.198], [5.06, 5.32, 7.578], [5.11, 8.057, 12.696], [4.142, 5.804, 11.746], [3.559, 4.417, 9.456], [6.863, 2.955, 7.641], [2.055, 2.389, 6.967], [5.01, 2.297, 8.91], [2.342, 9.938, 13.367], [10.346, 6.828, 7.825], [1.585, 2.335, 8.525], [8.13, 5.674, 8.919], [0.737, 0.927, 12.19], [7.628, 0.176, 13.038], [4.789, 2.679, 11.388], [6.619, 6.899, 6.016], [9.942, 1.75, 11.754], [9.934, 1.767, 10.127], [7.454, 9.1, 12.694], [3.594, 10.123, 8.439], [2.75, 7.057, 6.179], [6.172, 4.389, 9.906], [6.383, 6.872, 10.676], [6.218, 0.928, 12.705], [6.418, 1.572, 5.439], [9.166, 7.465, 5.584], [8.696, 0.866, 12.103], [3.431, 10.082, 6.832], [10.021, 4.987, 6.073], [7.791, 7.989, 6.299], [2.642, 0.963, 6.469], [6.151, 4.342, 5.465], [6.517, 0.387, 7.783], [4.867, 7.119, 11.325], [0.541, 8.665, 11.886], [3.738, 9.672, 9.994], [5.695, 1.311, 11.254], [9.66, 3.036, 7.994], [7.234, 5.532, 10.402], [9.029, 7.041, 8.745], [10.364, 6.546, 6.214], [6.956, 3.012, 6.008], [6.589, 1.735, 8.668], [8.534, 3.008, 5.612], [9.867, 3.431, 6.419], [9.971, 3.299, 12.347], [6.507, 8.134, 13.567], [7.341, 9.453, 5.745], [7.058, 6.947, 21.225], [9.45, 8.696, 19.218], [4.25, -0.054, 21.173], [6.415, 3.437, 15.813], [6.729, 1.697, 19.414], [10.867, -0.057, 19.703], [7.057, -0.053, 21.225], [4.201, 8.697, 19.216], [9.532, 5.322, 16.969], [2.736, 1.803, 15.21], [2.594, 3.341, 17.17], [3.876, 1.74, 17.027], [1.44, 3.374, 15.341], [8.202, 8.696, 20.803], [3.125, 8.679, 15.38], [9.585, 1.531, 17.069], [5.616, 6.946, 19.698], [5.155, 5.196, 15.65], [3.946, 8.658, 17.158], [2.355, 5.176, 15.459], [7.996, 0.346, 14.544], [6.729, 5.196, 19.413], [4.2, 1.698, 19.216], [1.808, -0.057, 21.229], [4.2, 5.2, 19.216], [5.361, 1.68, 15.58], [9.498, 3.447, 21.177], [8.587, 5.17, 13.494], [2.953, 5.194, 20.803], [7.057, 3.448, 21.227], [1.478, 8.695, 19.415], [5.546, 7.253, 17.519], [8.203, 5.196, 20.804], [2.953, 1.694, 20.803], [9.229, 7.058, 12.967], [8.202, 1.695, 20.804], [1.808, 3.444, 21.231], [4.248, 3.446, 21.172], [6.178, 8.718, 15.089], [2.958, 6.953, 17.409], [9.45, 1.697, 19.219], [6.627, 6.618, 16.038], [10.881, 8.951, 15.462], [4.25, 6.947, 21.174], [10.866, 6.944, 19.704], [5.617, 3.447, 19.699], [5.376, -0.162, 17.534], [9.974, 4.793, 15.024], [7.716, 2.086, 16.586], [3.652, 5.118, 17.06], [1.478, 5.194, 19.417], [10.729, 1.587, 15.431], [6.978, 6.615, 13.941], [10.414, 3.475, 17.386], [1.477, 1.695, 19.418], [6.768, 0.225, 16.095], [5.182, 3.428, 17.556], [2.851, -0.027, 17.114], [1.81, 6.944, 21.228], [2.954, 8.693, 20.802], [10.866, 3.444, 19.704], [10.708, 6.882, 17.558], [9.499, 6.947, 21.178], [9.499, -0.055, 21.176], [8.502, 7.216, 16.372], [9.756, 8.688, 17.039], [5.617, -0.052, 19.7], [1.785, 10.367, 15.346], [6.728, 8.697, 19.413], [10.78, -0.035, 17.624], [9.45, 5.198, 19.218], [7.573, 4.921, 16.729], [3.661, 8.725, 13.698], [6.753, 4.685, 8.201], [8.343, -0.328, 17.124], [3.37, 5.029, 13.254], [1.813, 3.905, 13.055], [1.784, 7.111, 15.843]]}, "run_times": ["melt and quench of 2 cells with the learned potential PET-MAD, 64 runs (150 atoms): 2,123 to 4,184 s each on 4 vCPUs (AMD EPYC, Intel Xeon).", "r²SCAN relaxation, 127 runs (150 atoms): 63 to 584 s each on 16 vCPUs (AMD EPYC, Intel Xeon).", "HSE06 single point, 4 runs (150 atoms): 293 to 664 s each on 16 vCPUs (AMD EPYC)."]}